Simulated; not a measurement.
{"formula": "Y2Mn4Zn3C3", "space_group": "C2/c", "property": "orbital make-up of the electronic states", "method": {"name": "r²SCAN, with Löwdin's projections of the states", "program": "our DFT code", "known_error": "In our tests on 61 crystals, our DFT code and VASP agreed within 0.05 eV on a centre and 1 point on a share nine times in ten, but another choice of orbitals often changes a share by 10 to 60% of itself, and typically moves a centre by 0.1 eV, or by 0.3 for an early metal's d and 0.7 for a metal's p."}, "notes": ["Our DFT code projects the states on free atoms' orbitals, made orthogonal by Löwdin's method, and our own script averages over energy, so counts and shares are approximate.", "A shell's centre is the mean energy of the middle 80% of its filled states, over all its element's atoms, and its marks are the means around their 10% and 90% points. Its count includes its share of the bonds, so a formally empty shell has one too.", "In our tests against measurement (in arXiv:1505.05245 and arXiv:2007.11150), r²SCAN put the d states of Zn and Cd 1.6 to 3.2 eV too high.", "Energies are from the Fermi level, and states are counted down to −12 eV, or −17 for Y 4d, Zn 3d and C 2p. A shell may have gaps between its marks, so its centre is a mean and needn't be a level. Weight in a distant band can pull a mark far out, and the centre too.", "Densities of states are of both spins, and are converged to about 5%, except beside narrow peaks and in dips. Those at the Fermi level are averaged over about 0.1 eV, so beside a steep edge they take in its tail.", "The rest of the states lies in shells that aren't named, such as most elements' outer s, or in no orbital, as between the atoms. Most metals' empty p shells aren't projected on, so their neighbours' counts and shares take in part of that weight.", "The d shell of Y is wide enough to take in part of the neighbours' states, so its weight in the filled states and at the Fermi level can be too high.", "The remaining notes are on the crystal's structure and ground state.", "r²SCAN can give a metal moments that are too large, or that the real one lacks, and can choose the wrong order."], "structure": {"cell": {"a": 9.343, "b": 5.366, "c": 13.442, "beta": 102.39}, "sites": [["Y", "8f", 0.0413, 0.0778, 0.8833], ["Mn", "8f", 0.1111, 0.4108, 0.0755], ["Mn", "8f", 0.2276, 0.425, 0.4244], ["Zn", "4e", 0, 0.4274, 0.25], ["Zn", "8f", 0.2478, 0.1677, 0.251], ["C", "4c", 0.25, 0.25, 0], ["C", "8f", 0.0914, 0.2751, 0.4998]], "relaxed_in": "r²SCAN", "starting_structure": "a calculated one from the Open Quantum Materials Database"}, "values": {"filled_shells": {"Y 4d": {"electrons_per_atom": 2.4, "centre_eV": -2.81, "lower_mark_eV": null, "upper_mark_eV": -0.4}, "Mn 3d": {"electrons_per_atom": 5.7, "centre_eV": -2.8, "lower_mark_eV": -5.1, "upper_mark_eV": -0.8}, "Zn 3d": {"electrons_per_atom": 10.0, "centre_eV": -7.33, "lower_mark_eV": -7.7, "upper_mark_eV": -7.0}, "C 2p": {"electrons_per_atom": 3.4, "centre_eV": -3.72, "lower_mark_eV": -5.5, "upper_mark_eV": -1.1}}, "states_at_the_fermi_level_per_eV_per_atom": 0.37, "mean_states_per_eV_per_atom_in_ranges_from_the_fermi_level": {"−1.5 to 0 eV": 0.58, "−0.3 to 0 eV": 0.34, "0 to 0.3 eV": 0.46, "0 to 1.5 eV": 0.49}, "shares_at_the_fermi_level_percent": {"Mn 3d": 47, "Y 4d": 18, "C 2p": 14, "the rest": 21}, "states_at_the_fermi_level_per_eV_per_atom_of_its_element": {"Y 4d": 0.4, "Mn 3d": 0.52, "Zn 3d": 0.007, "C 2p": 0.2}}, "ground_state": {"method": "r²SCAN", "program": "our DFT code", "energy_above_hull_meV_per_atom": 17, "magnetic_order": "antiferromagnetic"}, "notes_on_the_results": {"notes": ["Part of Y 4d lies far down, among the s bands, which pull its lower mark down to −8.4 eV, so that isn't given as a value.", "Within 1.5 eV of the Fermi level the density of states, per eV and atom and averaged over about 0.1 eV, is highest (0.78) at −0.45 eV. Within 1.5 eV of the Fermi level it is lowest (0.16) at +0.45 eV."]}, "run_times": {"this_property": ["Our DFT code, r²SCAN single point with density of states (24 atoms, 192 k-points, 1,125-point k-mesh for the density of states, spin-polarised): 19 min on 16 vCPUs (Intel Xeon)."]}}